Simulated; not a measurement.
{"property": "formation energy and charge levels of a defect in a 2D semiconductor or insulator", "host": "monolayer ZrS₂ (1T)", "formula": "ZrS2", "defect": "an interstitial of Cr inside the layer", "symbol": "Cr_i", "series": ["Interstitials in monolayer ZrS₂, with what is put in changing", "Monolayers with Cr as an interstitial, with the host changing"], "method": "Plane-wave PAW DFT in our DFT code, on a free-standing monolayer that repeats only in its plane, with no symmetry and no vibrations. r²SCAN+rVV10 made 114 rough relaxations in a cell of 36 sites at one k-point, from different sites, remade bonds, random moves and net spins, and from the lowest neutral shapes among 120 relaxations in a learned potential. The search had no starts from the learned potential PET-MAD. In 3,051 other cases its starts gave a neutral form over 0.1 eV (4% of a typical gap) below the other first starts' in 1.0%, and such a form of another defect in 2.4%. That test covered only neutral states. r²SCAN+rVV10 relaxed the lowest few at each charge in the main cell of 108 sites at Γ, and HSE06, which has no dispersion here, relaxed the lowest few of those, and each charge's shape at the next. r²SCAN+rVV10 also tried HSE06's lowest. rev-vdW-DF2 relaxed only r²SCAN+rVV10's lowest, or failing that HSE06's. Each of these three functionals has its own lattice, which is held. Forces were brought under 0.025 eV/Å. The charges from −2 to +2 were tried. The screened hybrid is a single point on HSE06's structure. It is r²SCAN with a share of exact exchange that follows the sheet's calculated screening, from 9% at short range to 100% at long range. Spin–orbit coupling is only in the values that name it, which are single points with any moment along the normal. Each listed charge's lowest state in the main cell was tested by our DFT code's search for lower electronic states. A charged cell is corrected to a lone defect by our own form of the dielectric-slab correction (after Komsa and others, Phys. Rev. X 4, 031044), with r²SCAN+rVV10's static polarisabilities and the far atoms' potentials.", "lab_check_and_known_error": "This kind missed its lab check for levels, sites and ionisation energies, and passed it for the type of doping. The levels were measured by tunnelling in Mo and W dichalcogenides on substrates, while these sheets are free, and are themselves uncertain by 0.1 to 0.35 eV. With spin–orbit shifts added, HSE06's one-electron levels missed 21 measured depths by 0.30 eV on average (14% of the gap, against a mark of 10%), mostly by being shallower, and ordered 87% of clearly different pairs rightly. Its charge transition levels missed 12 by 0.29 eV (15%), the screened hybrid's by 0.27 (14%), and both ordered only 55% rightly. HSE06 had the measured type of doping in 24 of 26 cases, and the site, shape or spin in 10 of 14, some of them measured on thicker crystals, and two hosts' ionisation energies missed by 3% on average. Before doubtful measurements were set aside those were 25 of 29, 10 of 15 and, for three hosts, 6%. No formation energy was checked against a measurement. In r²SCAN+rVV10, and mostly in Mo and W dichalcogenides, a cell about twice as large moved formation energies and levels by 0.02 eV on average (under 1% of the mean energy or gap), though a shallow carrier's can move by 0.2. In that functional VASP repeated 49 formation energies to 0.02 eV on average (0.7% of their mean size), and 99 levels to under 0.01 eV (0.3% of the gap). In 59 cases from across this kind, a search with three times the starts found an HSE06 state that was over 0.1 eV lower (4% of a typical gap) at 10 of 195 charges, by up to 0.85 eV, though at none in a Mo or W dichalcogenide.", "definitions": "A defect counts as named while its guests stay near their sites and no other atom leaves its own by most of a bond. Other defects of the same atoms, such as swaps, weren't searched in full. Charge transition levels are thermodynamic, between the lowest shapes and spins found at each charge, and include the weakly screened energy of charging a sheet in vacuum. Of the band gaps, only the screened hybrid's and G₀W₀'s have that energy too, so a level just beyond another method's edge (a negative depth) can be inside a free sheet's gap. The screened hybrid's depths can be a few tenths of an eV too large, as its gap is mostly wider than G₀W₀'s and lacks spin–orbit coupling. A substrate or a dielectric would narrow the gap, and make donors and acceptors shallower. A carrier spreads over the cell if its mean weight on the outer half of the atoms is over 60% of that on all. A charge that is only such a carrier isn't counted, and a method that doesn't hold a charge has no value for its levels. A defect that is positive at mid-gap acts as a donor, and one that is negative as an acceptor, while a neutral one may still be a deep trap. There two charges are given where a level lies within 0.1 eV, and a neutral defect's spread carrier counts as given up. The screening length is 2π times the in-plane polarisability. One-electron levels are Kohn–Sham eigenvalues above that method's valence band, aligned by the far atoms with no charge correction. They're among the ten bands on either side of the last filled one, less those that spread over the cell. Without spin or spin–orbit coupling each holds two electrons. HSE06's solid reservoirs have r²SCAN+rVV10's cells, which are scaled to its own minimum unless they hold layers, chains or molecules. In a limit that is rich in one of the host's elements, the monolayer sets the other's, and no further compound is considered. A method in which the monolayer is unstable against its elements has no such limits. Heights count from the bent sheet, and nearest atoms are in Å from the defect's middle, with z along the normal. Moments are Hirshfeld's. A small v is a vacancy.", "notes": ["The functionals differ over magnetic metals, and HSE06 suits them least, so formation energies from metallic Cr are less sure, though the levels don't rest on that. In HSE06, r²SCAN+rVV10 and rev-vdW-DF2 that metal has 3.2, 2.4 and 0.7 μB, and a cohesion of 2.8, 3.7 and 4.3 eV an atom.", "In HSE06 and r²SCAN+rVV10 neutral Cr_i is metastable, since the same atoms are lower as another defect, which is described at the end. No barrier between them was calculated, and no other neutral value is of that form.", "Cr_i(+1) has opposed moments in HSE06, which favours them, so it may be a broken-symmetry stand-in for the true spin state. Its largest moment is 3.3 μB there, and 2.9 in r²SCAN+rVV10.", "Cr_i(0) is counted, in r²SCAN+rVV10 and the runs that start from it, with a net spin of 4 μB.", "Cr_i(0) has another spin within 0.05 eV in HSE06, so its spin is undecided.", "Cr_i(0) has opposed moments in HSE06, which favours them, so it may be a broken-symmetry stand-in for the true spin state. Its largest moment is 3.3 μB there, and 2.9 in r²SCAN+rVV10.", "At the charge -1, HSE06 didn't hold a further electron at the defect.", "At the charge -2, r²SCAN+rVV10 didn't hold a further electron at the defect."], "host_values": {"lattice_constants_Å": {"HSE06": [3.678], "r²SCAN+rVV10": [3.678], "rev-vdW-DF2": [3.664]}, "bonds_in_HSE06_Å": {"Zr–S": [2.56]}, "band_gap_eV": {"HSE06": 2.05, "screened hybrid": 2.86, "r²SCAN+rVV10": 1.54, "rev-vdW-DF2": 1.14, "r²SCAN+rVV10 with spin–orbit coupling": 1.49, "G₀W₀ from r²SCAN, on HSE06's structure": 2.77}, "valence_band_from_the_vacuum_eV": {"HSE06": -7.11, "screened hybrid": -7.51, "r²SCAN+rVV10": -6.8, "rev-vdW-DF2": -6.59, "r²SCAN+rVV10 with spin–orbit coupling": -6.76}, "static_screening_length_in_r²SCAN+rVV10_Å": 122.3, "carriers_trapped_by_the_perfect_sheet": {"about": "In the same cells and methods, the sheet with no defect was searched for a pair of holes or of electrons that traps itself, from joined atoms and broken bonds, and in HSE06 for a single carrier, from a few distortions. A positive depth means that they are lower trapped than in the band, and a negative one that the state is metastable. No barrier to trapping was calculated, and none of this was checked against a measurement.", "states": [{"carriers": "two holes", "structure_in_HSE06": "Of the host's atoms, these have drawn together: S–S from 3.68 to 2.08 Å. Of the host's atoms, these have drawn apart: S–Zr from 2.56 to 3.67 Å (×2). The sheet bends by 0.3 Å across the cell.", "transition": "(+2/0)", "above_the_valence_band_eV": {"HSE06": -0.04, "screened hybrid": 0.24, "r²SCAN+rVV10": -0.44}}]}, "formation_energy_eV_per_formula_unit": {"HSE06": -5.29, "r²SCAN+rVV10": -5.19, "rev-vdW-DF2": -4.7}}, "formation_energy_when_neutral_eV": {"caution": "Some of these results are doubtful; see the notes after them.", "from bcc Cr": {"HSE06": 2.1, "r²SCAN+rVV10": 2.22, "rev-vdW-DF2": 2.24}, "notes_on_the_results": {"caution": ["A carrier spreads over the cell, so this value depends on the cell's size. In r²SCAN+rVV10 it moves by +0.13 eV from Γ to the zone's boundary. At the charge 0, r²SCAN+rVV10 has another shape or spin than HSE06, and rev-vdW-DF2 starts from that. At the charge 0 the same atoms were 1.4 eV lower as another defect, in HSE06, which isn't counted."]}}, "energy_released_as_the_free_neutral_atom_joins_the_sheet_eV": {"HSE06": 0.7, "r²SCAN+rVV10": 1.53, "rev-vdW-DF2": 2.1}, "charge_with_the_Fermi_level_at_mid_gap": {"HSE06": "+2", "screened hybrid": "+2 or +1", "r²SCAN+rVV10": "+1", "rev-vdW-DF2": "+1"}, "charges_stable_within_the_gap": {"HSE06": [2, 1, 0], "screened hybrid": [2, 1, 0]}, "charge_transition_levels": [{"transition": "(+2/+1)", "caution": "Some of these results are doubtful; see the notes after them.", "from_the_vacuum_eV": {"HSE06": -5.96, "screened hybrid": -6.07, "r²SCAN+rVV10": -6.16, "rev-vdW-DF2": -6.44, "r²SCAN+rVV10 with spin–orbit coupling": -6.16}, "above_the_valence_band_eV": {"HSE06": 1.14, "screened hybrid": 1.44, "r²SCAN+rVV10": 0.64, "rev-vdW-DF2": 0.15, "r²SCAN+rVV10 with spin–orbit coupling": 0.6}, "below_the_conduction_band_eV": {"HSE06": 0.91, "screened hybrid": 1.42, "r²SCAN+rVV10": 0.9, "rev-vdW-DF2": 0.98, "r²SCAN+rVV10 with spin–orbit coupling": 0.9}, "notes_on_the_results": {"caution": ["At the charge +1 the same atoms were 1.1 eV lower as another defect, in r²SCAN+rVV10's rough search, which isn't counted."]}}, {"transition": "(+1/0)", "caution": "Some of these results are doubtful; see the notes after them.", "from_the_vacuum_eV": {"HSE06": -5.27, "screened hybrid": -5.28, "r²SCAN+rVV10": -5.45, "rev-vdW-DF2": -5.63, "r²SCAN+rVV10 with spin–orbit coupling": -5.44}, "above_the_valence_band_eV": {"HSE06": 1.84, "screened hybrid": 2.23, "r²SCAN+rVV10": 1.35, "rev-vdW-DF2": 0.97, "r²SCAN+rVV10 with spin–orbit coupling": 1.31}, "below_the_conduction_band_eV": {"HSE06": 0.22, "screened hybrid": 0.63, "r²SCAN+rVV10": 0.18, "rev-vdW-DF2": 0.17, "r²SCAN+rVV10 with spin–orbit coupling": 0.18}, "notes_on_the_results": {"caution": ["A carrier spreads over the cell, so this is a shallow, band-like level whose depth is mostly set by the cell's size, above all in the screened hybrid. In r²SCAN+rVV10 it moves by +0.05 eV from Γ to the zone's boundary. At the charge 0, r²SCAN+rVV10 has another shape or spin than HSE06, and rev-vdW-DF2 starts from that. At the charge +1 the same atoms were 1.1 eV lower as another defect, in r²SCAN+rVV10's rough search, which isn't counted. At the charge 0 the same atoms were 1.4 eV lower as another defect, in HSE06, which isn't counted."]}}], "agreement_of_the_methods": "HSE06, r²SCAN+rVV10 and rev-vdW-DF2 agree on the sign of the formation energy from the elements, and span 0.14 eV, or 6% of the largest. HSE06, screened hybrid, r²SCAN+rVV10 and rev-vdW-DF2 disagree on its charge at mid-gap, though a level lies close to there. From the vacuum, the 4 functionals' (+2/+1) levels span 0.48 eV, or 23% of HSE06's gap. From the vacuum, the 4 functionals' (+1/0) levels span 0.36 eV, or 18% of HSE06's gap.", "states": [{"charge": 2, "method": "HSE06", "net_spin_μB": 4, "structure": "One Zr lies 1.20 Å along the normal and 0.53 Å sideways from a site of Zr, with 4 S at 2.40 (×2) and 2.43 (×2) Å, 1 Cr at 3.00 Å and 4 Zr at 3.53 (×2) and 4.04 (×2) Å. From it, that site's other neighbours are 2 S at 4.11 Å. One Cr lies 1.42 Å along the normal and 0.74 Å sideways from a site of Zr, with 4 S at 2.32 (×2), 2.51 and 2.54 Å and 3 Zr at 3.00 and 3.36 (×2) Å. The sheet bends by 0.4 Å across the cell.", "largest_moments_μB": ["Cr 3.58", "Zr 0.10"], "Bader_charges_e": ["Zr +2.10", "Cr +1.21"], "one_electron_levels_in_the_gap_eV": {"HSE06": ["1.96: down, empty, 58% on Zr, 36% on S, 5% on Cr"], "r²SCAN+rVV10 with spin–orbit coupling": ["0.06: filled", "0.26: filled", "1.30: empty"]}, "charge_correction_eV": 1.9, "nearest_atoms": ["Zr 0.00 0.60 -1.20", "Cr 0.00 -0.67 1.52", "S 0.00 1.77 0.93", "S 0.00 -1.79 -0.76", "S 2.28 -1.01 1.82", "S -2.28 -1.01 1.82", "S 2.22 1.24 -1.83", "S -2.22 1.24 -1.83", "Zr 2.01 -3.14 0.44", "Zr -2.01 -3.14 0.44", "S 0.00 -4.08 1.74", "Zr -2.00 3.33 -0.20", "Zr 2.00 3.33 -0.20", "S 0.00 4.21 -1.56", "Zr 3.81 0.04 0.03", "Zr -3.81 0.04 0.03"]}, {"charge": 1, "method": "HSE06", "net_spin_μB": 3, "structure": "One Zr lies 1.30 Å along the normal and 0.53 Å sideways from a site of Zr, with 4 S at 2.43 (×2), 2.48 and 2.53 Å, 1 Cr at 2.82 Å and 4 Zr at 3.51 (×2) and 4.03 (×2) Å. From it, that site's other neighbours are 2 S at 4.12 Å. One Cr lies 1.18 Å along the normal and 0.63 Å sideways from a site of Zr, with 4 S at 2.33 (×2), 2.42 and 2.45 Å and 3 Zr at 2.82 and 3.33 (×2) Å. The sheet bends by 0.3 Å across the cell.", "largest_moments_μB": ["Cr 3.28", "Zr -0.36"], "Bader_charges_e": ["Zr +1.90", "Cr +1.12"], "one_electron_levels_in_the_gap_eV": {"HSE06": ["0.14: up, filled, 56% on S, 36% on Cr, 8% on Zr", "1.16: down, filled, 56% on Zr, 26% on S, 17% on Cr"], "r²SCAN+rVV10 with spin–orbit coupling": ["0.04: filled", "0.34: filled", "0.57: filled", "0.86: filled"]}, "charge_correction_eV": 0.51, "nearest_atoms": ["Zr 0.00 0.56 -1.35", "Cr 0.00 -0.59 1.22", "S 0.00 1.80 0.86", "S 0.00 -1.87 -0.87", "S 2.22 -1.04 1.73", "S -2.23 -1.04 1.73", "S 2.28 1.23 -1.86", "S -2.28 1.23 -1.86", "Zr 1.95 -3.15 0.36", "Zr -1.95 -3.15 0.36", "Zr -1.95 3.26 -0.23", "Zr 1.95 3.26 -0.23", "S 0.00 -4.20 1.68", "S 0.00 4.21 -1.63", "Zr -3.76 0.01 -0.01", "Zr 3.76 0.01 -0.01"]}, {"charge": 0, "method": "HSE06", "net_spin_μB": 2, "structure": "One Zr lies 1.29 Å along the normal and 0.53 Å sideways from a site of Zr, with 4 S at 2.43 (×2), 2.48 and 2.52 Å, 1 Cr at 2.81 Å and 4 Zr at 3.51 (×2) and 4.04 (×2) Å. From it, that site's other neighbours are 2 S at 4.11 Å. One Cr lies 1.17 Å along the normal and 0.64 Å sideways from a site of Zr, with 4 S at 2.32 (×2), 2.42 and 2.46 Å and 3 Zr at 2.81 and 3.33 (×2) Å. The sheet bends by 0.3 Å across the cell.", "largest_moments_μB": ["Cr 3.28", "Zr -0.37"], "Bader_charges_e": ["Zr +1.89", "Cr +1.12"], "electrons_spread_over_the_cell": 1, "one_electron_levels_in_the_gap_eV": {"HSE06": ["0.11: up, filled, 57% on S, 35% on Cr, 8% on Zr", "1.13: down, filled, 56% on Zr, 26% on S, 17% on Cr"], "r²SCAN+rVV10 with spin–orbit coupling": ["0.02: filled", "0.33: filled", "0.55: filled", "0.84: filled"]}, "nearest_atoms": ["Zr 0.00 0.57 -1.35", "Cr 0.00 -0.60 1.20", "S 0.00 1.80 0.86", "S 0.00 -1.87 -0.90", "S -2.22 -1.04 1.72", "S 2.22 -1.04 1.72", "S 2.28 1.23 -1.87", "S -2.28 1.23 -1.87", "Zr -1.95 -3.16 0.33", "Zr 1.95 -3.16 0.33", "Zr -1.95 3.26 -0.23", "Zr 1.95 3.26 -0.23", "S 0.00 -4.20 1.65", "S 0.00 4.22 -1.62", "Zr 3.77 0.01 -0.03", "Zr -3.77 0.01 -0.03"], "next_states_found": [{"higher_by_eV": {"HSE06": 0.0}, "net_spin_μB": 4, "structure": "One Zr lies 1.29 Å along the normal and 0.53 Å sideways from a site of Zr, with 4 S at 2.43 (×2), 2.48 and 2.52 Å, 1 Cr at 2.81 Å and 4 Zr at 3.51 (×2) and 4.03 (×2) Å. From it, that site's other neighbours are 2 S at 4.11 Å. One Cr lies 1.17 Å along the normal and 0.63 Å sideways from a site of Zr, with 4 S at 2.32 (×2), 2.42 and 2.45 Å and 3 Zr at 2.81 and 3.33 (×2) Å. The sheet bends by 0.3 Å across the cell. Its moments are opposed (a broken-symmetry state), so this isn't a true gap between multiplets."}, {"higher_by_eV": {"HSE06": 0.1}, "net_spin_μB": 2, "structure": "One Zr lies 1.34 Å along the normal and 0.45 Å sideways from a site of Zr, with 4 S at 2.46 (×2), 2.50 and 2.57 Å, 1 Cr at 2.67 Å and 4 Zr at 3.55 (×2) and 3.88 (×2) Å. From it, that site's other neighbours are 2 S at 4.13 Å. One Cr lies 1.03 Å along the normal and 0.59 Å sideways from a site of Zr, with 4 S at 2.33 (×2), 2.41 and 2.43 Å and 3 Zr at 2.67 and 3.31 (×2) Å. The sheet bends by 0.4 Å across the cell. Its moments are opposed (a broken-symmetry state), so this isn't a true gap between multiplets."}]}], "lowest_neutral_shapes_of_the_search": [{"method": "r²SCAN+rVV10, roughly, in the small cell", "above_the_lowest_eV": 0.0, "net_spin_μB": 2, "structure": "One Zr lies 1.33 Å along the normal and 0.48 Å sideways from a site of Zr, with 4 S at 2.46 (×2), 2.51 and 2.58 Å, 1 Cr at 2.55 Å and 4 Zr at 3.56 (×2) and 3.88 (×2) Å. From it, that site's other neighbours are 2 S at 4.06 Å. One Cr lies 0.91 Å along the normal and 0.61 Å sideways from a site of Zr, with 4 S at 2.28 (×2), 2.38 and 2.41 Å and 5 Zr at 2.55, 3.28 (×2) and 3.76 (×2) Å. The sheet bends by 0.2 Å across the cell."}, {"method": "r²SCAN+rVV10, roughly, in the small cell", "above_the_lowest_eV": 1.57, "net_spin_μB": 4, "structure": "One Zr lies 0.50 Å from the sheet's middle plane, in a hollow, with 6 S at 2.40, 2.56, 2.62 (×2), 2.76 and 3.29 Å, 1 Cr at 2.67 Å and 3 Zr at 2.93, 3.30 and 3.36 Å. One Cr lies 0.19 Å along the normal and 1.06 Å sideways from a site of Zr, with 4 S at 2.33 (×2) and 2.37 (×2) Å and 4 Zr at 2.67, 2.84, 3.15 and 3.22 Å. From it, that site's other neighbours are 2 S at 3.89 and 4.03 Å. Of the host's atoms, these have drawn apart: S–Zr from 2.57 to 4.16 Å. The sheet bends by 0.4 Å across the cell."}, {"method": "r²SCAN+rVV10, roughly, in the small cell", "above_the_lowest_eV": 1.88, "net_spin_μB": 2, "structure": "One Zr lies 1.03 Å from the sheet's middle plane, in a hollow, with 5 S at 2.42, 2.46, 2.50, 2.59 and 2.73 Å, 1 Cr at 2.76 Å and 3 Zr at 2.94, 3.26 and 3.55 Å. One S lies 0.61 Å outwards and 0.84 Å sideways from a site of S, with 3 Zr at 2.42, 2.49 and 2.88 Å. One S lies 1.08 Å inwards and 0.73 Å sideways from a site of S, with 1 Cr at 2.44 Å and 3 Zr at 2.59 (×2) and 2.66 Å. One Cr lies 0.66 Å from the sheet's middle plane, in a hollow, with 5 S at 2.30, 2.35, 2.41, 2.44 and 2.70 Å and 4 Zr at 2.71, 2.76, 3.01 and 3.51 Å. A site of Zr is empty, and around it S–S is 3.65, 3.73, 4.01, 4.08 and 4.24 Å, against 3.58 and 3.68 Å in the perfect sheet. The sheet bends by 0.2 Å across the cell."}], "the_same_neutral_atoms_as_another_defect": {"lower_by_eV": {"HSE06": 1.45, "r²SCAN+rVV10": 1.27}, "method": "HSE06", "net_spin_μB": 4, "structure": "One Cr lies 0.94 Å beyond the sheet's outer plane of atoms, in line with a site of S on the sheet's far side along the normal, with 3 S at 2.35 (×2) and 2.38 Å and 3 Zr at 3.17 and 3.24 (×2) Å."}, "run_times": ["r²SCAN+rVV10 single point in our DFT code (36 atoms): 11 s on 4 vCPUs (AMD EPYC).", "r²SCAN+rVV10 rough relaxations of the search, up to eight in turn, in our DFT code, 25 runs (37 atoms): 51 to 1,414 s each on 4 vCPUs (AMD EPYC 9755).", "relaxations with a learned potential, and not DFT (37 atoms): 7 s on one shared H100.", "r²SCAN+rVV10 single point in our DFT code, 5 runs (108 to 109 atoms): 29 to 168 s each on 16 vCPUs (AMD EPYC, AMD EPYC 9755).", "r²SCAN+rVV10 relaxation in our DFT code, 14 runs (109 atoms): 230 to 905 s each on 16 vCPUs (AMD EPYC 9755).", "HSE06 single point in our DFT code (108 atoms): 15 s on one H200.", "HSE06 relaxation in our DFT code, 12 runs (109 atoms): 17 to 28 s each on one H100.", "r²SCAN+rVV10 search for a lower electronic state in our DFT code, 4 runs (109 atoms): 395 to 472 s each on 16 vCPUs (AMD EPYC 9755).", "HSE06 search for a lower electronic state in our DFT code, 4 runs (109 atoms): 38 to 43 s each on one H100.", "screened hybrid single point in our DFT code (108 atoms): 24 s on one H100.", "screened hybrid single point with a search for a lower electronic state in our DFT code, 3 runs (109 atoms): 80 to 147 s each on one H100.", "rev-vdW-DF2 single point in our DFT code (108 atoms): 21 s on 16 vCPUs (AMD EPYC).", "rev-vdW-DF2 relaxation with a search for a lower electronic state in our DFT code, 3 runs (109 atoms): 272 to 337 s each on 16 vCPUs (AMD EPYC 9755).", "r²SCAN+rVV10 spin–orbit single point in our DFT code (108 atoms): 16 s on one H200.", "r²SCAN+rVV10 spin–orbit single point with a search for a lower electronic state in our DFT code, 3 runs (109 atoms): 27 to 47 s each on one H100."]}